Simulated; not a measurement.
{"series": "Core levels after adsorption of the compounds MF3 on Si(100)-(2×1), with one NH₂ and one H on each dimer, and every NH₂ on the same side of the row", "what_changes": "the central atom M", "about": "These values are gathered from the members' own records, and the series may have further members that aren't given here. A pair of members is compared in the methods that have both. The methods disagree on it if two put it in opposite orders, each by more than any stated margin, and it's otherwise too close to tell if one is within that margin. Signs are counted likewise. A percentage is null where the mean size is within the margin. Agreement between methods doesn't show that they're right.", "quantities": [{"quantity": "shift of the named atom's line from the free molecule's, in eV", "methods_and_checks": ["Plane-wave PAW DFT in VASP 6.6.1, as the difference of total energies with and without a core hole, corrected on a surface for the hole's periodic images. Each functional takes the same structure, which r²SCAN+rVV10 in our DFT code relaxed, mostly from a learned potential's proposal. Each element's binding energies are tied to one measured line, so the functionals' agreement on their size shows little, and it's their changes between members that test them. The runs have a frozen core, and on our test molecules r²SCAN's 2p shifts of Al, Si, P and S were on average 6 to 7% larger than all-electron PySCF's, by up to 0.6 eV, and some metals' were off by as large a share or more. A small shift whose initial- and final-state parts nearly cancel can be off by a larger one. A member with unlike atoms of an element gives the sort that its note names. Unless the quantity names an element, that atom can be of another element from one member to the next, as the one that binds comes first. Outside metals each face has its own zero, its vacuum level, so a change of binding energy between faces includes that of their potentials, and spectra wouldn't show it as it stands. Members can differ in their site and coverage, and their own records have the known errors."], "members": [{"member": "BF3", "note": "1s of B in BF3, bonded to 3 F, and to N of the surface; counted from free BF3's B bonded to 3 F; its sort is unchecked against measurements", "r²SCAN": -4.81, "HSE06": -4.88, "PBEsol": -4.78}, {"member": "ClF3", "note": "2p3/2 of Cl in ClF3, bonded to 3 F, and to N of the surface; counted from free ClF3's Cl bonded to 3 F; its own record has a doubt. Its energy was slow to settle, probably as electrons drifted into a level that the hole pulls down, so every functional's value may include some or all of that transfer. Its values, but for PBEsol's, are from a second start, which stops sooner, with less transfer of electrons, and where a transfer is real the first may be the better.", "r²SCAN": -5.84, "HSE06": -5.71, "PBEsol": -5.88}], "agreement": {"margin": 0.1, "all methods": {"on_each_member's_sign": {"agree": 2, "disagree": 0}, "on_each_pair's_order": {"agree": 1, "disagree": 0}}, "HSE06 against r²SCAN": {"on_each_member's_sign": {"agree": 2, "disagree": 0}, "on_each_pair's_order": {"agree": 1, "disagree": 0}, "mean_difference": 0.03, "mean_absolute_difference_as_percent_of_the_mean_size": 1.9, "mean_absolute_difference_in_changes_between_members_as_percent_of_their_mean_size": 19.4}, "PBEsol against r²SCAN": {"on_each_member's_sign": {"agree": 2, "disagree": 0}, "on_each_pair's_order": {"agree": 1, "disagree": 0}, "mean_difference": -0.005, "mean_absolute_difference_as_percent_of_the_mean_size": 0.7, "mean_absolute_difference_in_changes_between_members_as_percent_of_their_mean_size": 6.8}}}, {"quantity": "F 1s binding energy from the clean face's vacuum level, in eV", "methods_and_checks": ["Plane-wave PAW DFT in VASP 6.6.1, as the difference of total energies with and without a core hole, corrected on a surface for the hole's periodic images. Each functional takes the same structure, which r²SCAN+rVV10 in our DFT code relaxed, mostly from a learned potential's proposal. Each element's binding energies are tied to one measured line, so the functionals' agreement on their size shows little, and it's their changes between members that test them. The runs have a frozen core, and on our test molecules r²SCAN's 2p shifts of Al, Si, P and S were on average 6 to 7% larger than all-electron PySCF's, by up to 0.6 eV, and some metals' were off by as large a share or more. A small shift whose initial- and final-state parts nearly cancel can be off by a larger one. A member with unlike atoms of an element gives the sort that its note names. Unless the quantity names an element, that atom can be of another element from one member to the next, as the one that binds comes first. Outside metals each face has its own zero, its vacuum level, so a change of binding energy between faces includes that of their potentials, and spectra wouldn't show it as it stands. Members can differ in their site and coverage, and their own records have the known errors."], "members": [{"member": "BF3", "note": "1s of F in BF3, bonded to B; its sort is unchecked against measurements", "r²SCAN": 690.08, "HSE06": 690.02, "PBEsol": 690.01}, {"member": "ClF3", "note": "1s of F in ClF3, bonded to Cl; its own record has a doubt. Its energy was slow to settle, probably as electrons drifted into a level that the hole pulls down, so every functional's value may include some or all of that transfer. Its values, but for PBEsol's, are from a second start, which stops sooner, with less transfer of electrons, and where a transfer is real the first may be the better.", "HSE06": 688.12, "PBEsol": 688.24}]}]}